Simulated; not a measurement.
{"material": "amorphous Al₄₂Si₃₂Ba₂₆ oxide", "family": "silicate glasses and oxynitrides", "design": {"base": "Al", "second": "Si", "second_percent": 32, "third": "Ba", "third_percent": 26, "fourth": null, "fourth_percent": 0, "nitrogen": 0}, "nominal_atomic_percent": {"Al": 16.6, "Ba": 10.28, "O": 60.47, "Si": 12.65}, "method": "One cell of this glass, which learned potentials quenched from the melt and DFT then relaxed. One cell's values scatter about the glass's. Springs kept the hot anions from pairing. So fast a quench leaves more disorder than a real glass has, and the composition may really crystallise or unmix. VASP then calculated the cells in r²SCAN+rVV10 at one k-point, without spin. A cell counts as relaxed if no force is over 0.15 eV/Å. A learned potential proposes how the ions follow a strain or a field, and directions in which it slides are pinned. That can leave one cell's modulus a fifth too high. The moduli are Voigt's averages, an upper bound. Neighbours are counted within 1.32 times the cation's usual distance to its three nearest anions, and their means are over the cations. The mean bond length averages each kind of bond's median. The formation energy is from the elements' crystals and molecules, whose runs had their own cutoff and k-meshes, with no correction. The electrons' responses are plain r²SCAN's. The spectrum is of independent electrons on a finer mesh, with the empty bands raised by HSE06's shift. Tauc's line is fitted where α is 30,000 to 200,000 per cm, and no gap is given where it ends well below the cells' lowest transitions. The index is at 633 nm, from ε∞ in a finite field, with that spectrum's dispersion.", "check_against_measurements": {"summary": "Against measurements on dense films and bulk glasses of oxides and oxynitrides, this method's mean error, and its root-mean-square error in a change, were: density 1% low and 5% (45 cases); Young's modulus 18% low and 21% (29 cases); index 1% high and 3% (34 cases); dielectric constant κ 3% low and 37% (76 cases); Tauc gap 13% low and 23% (31 cases, and 1 with no value). Over amorphous materials of all sorts, they were 1% high and 2% for 50 bond lengths, and 1% high and 13% for 53 coordination numbers. No formation energy or thermal conductivity was compared.", "properties": {"density": {"bar": "met", "least_change_taken_as_resolved": "12%"}, "Young's modulus": {"bar": "missed, with an error in a change of 21% (23% among films), against a bar of 11% and 64% for predicting no change", "least_change_taken_as_resolved": "26%"}, "refractive index": {"bar": "missed, with an error in a change of 4.1% among films, against a bar of 3.5% and 19% for predicting no change", "least_change_taken_as_resolved": "7%"}, "dielectric constant κ": {"bar": "missed, with an error in a change of 37% (45% among films), against a bar of 15% and 90% for predicting no change", "least_change_taken_as_resolved": "57%"}, "Tauc gap": {"bar": "missed, with an error in a change of 23%, against a bar of 9% and 39% for predicting no change", "least_change_taken_as_resolved": "26%"}, "mean bond length": {"bar": "missed, with an error in a change of 2.7% among films, against a bar of 2% and 22% for predicting no change", "least_change_taken_as_resolved": "4%"}, "mean coordination number": {"bar": "missed, with an error in a change of 13% (15% among films), against a bar of 10% and 69% for predicting no change", "least_change_taken_as_resolved": "17%"}}}, "atoms_in_the_cell": {"Al": 16, "Ba": 10, "O": 58, "Si": 12}, "density_g_per_cm3": 3.595, "youngs_modulus_gpa": 66.455, "mean_coordination": 5.184, "mean_bond_length_angstrom": 2.194, "formation_energy_ev_per_atom": -3.205, "static_dielectric_constant": 9.037, "refractive_index": 1.638, "tauc_gap_ev": 5.814, "bulk_modulus_gpa": 50.28, "shear_modulus_gpa": 25.965, "electronic_dielectric_constant": 2.638, "hse06_gap_between_levels_at_gamma_ev": 4.963, "failures": [], "structure_from_the_learned_potential": {"cubic_cell_side_angstrom": 11.296, "positions_angstrom": {"Al": [[1.356, 1.27, 4.456], [0.833, 0.872, 1.562], [7.471, 10.976, 2.912], [7.972, 6.18, 3.33], [5.615, 8.706, 4.139], [10.061, 8.758, 7.057], [1.609, 7.752, 0.7], [3.161, 4.13, 8.724], [10.134, 10.27, 4.785], [9.718, 1.298, 3.493], [0.551, 6.357, 6.003], [3.474, 5.03, 0.44], [5.746, 1.719, 3.72], [0.408, 2.812, 10.626], [7.363, 8.557, 1.41], [0.773, 5.246, 10.576]], "Ba": [[9.777, 10.078, 11.048], [1.163, 11.01, 8.09], [8.975, 5.205, 7.723], [8.096, 2.992, 0.463], [4.663, 5.016, 5.674], [2.049, 9.045, 3.834], [0.189, 4.291, 2.956], [4.102, 10.929, 0.707], [6.607, 1.242, 7.558], [6.199, 7.192, 9.987]], "O": [[3.295, 3.81, 4.057], [4.653, 6.151, 1.02], [1.594, 3.902, 9.733], [1.089, 1.335, 11.18], [10.422, 1.385, 1.882], [8.759, 11.211, 4.119], [8.062, 10.169, 1.528], [4.485, 7.582, 3.318], [0.909, 2.741, 5.204], [8.156, 7.991, 11.286], [11.197, 6.338, 9.553], [2.482, 3.454, 7.224], [5.136, 0.888, 5.189], [6.262, 9.657, 7.608], [0.771, 8.595, 10.73], [2.26, 6.833, 6.23], [9.982, 0.339, 8.727], [4.926, 3.575, 8.149], [10.467, 8.854, 8.773], [9.633, 6.375, 2.871], [6.344, 7.945, 5.529], [9.173, 2.904, 3.983], [4.188, 4.189, 10.355], [0.458, 7.572, 1.95], [7.091, 1.362, 2.628], [4.415, 1.884, 2.571], [0.214, 4.743, 6.608], [6.025, 10.184, 3.326], [4.009, 10.942, 7.249], [8.76, 2.514, 7.563], [3.109, 8.354, 1.29], [2.828, 3.819, 1.47], [1.776, 1.938, 2.829], [7.175, 7.657, 2.948], [2.067, 6.122, 0.087], [10.382, 8.881, 3.75], [11.091, 9.905, 6.217], [4.478, 9.961, 9.635], [1.619, 10.684, 1.886], [0.474, 6.636, 4.276], [4.233, 9.599, 5.034], [11.234, 4.182, 0.388], [6.092, 2.154, 10.129], [3.284, 5.892, 8.452], [1.635, 8.084, 8.402], [7.533, 7.309, 7.793], [10.504, 7.139, 6.716], [6.849, 4.65, 9.85], [10.135, 2.735, 9.809], [7.973, 5.224, 4.907], [8.544, 9.297, 6.349], [5.606, 8.586, 0.999], [6.473, 3.083, 4.62], [2.503, 0.239, 5.233], [0.168, 2.221, 7.646], [11.124, 0.449, 4.282], [4.099, 8.219, 7.642], [7.582, 4.553, 2.588]], "Si": [[4.032, 11.08, 5.583], [2.821, 7.22, 7.696], [4.514, 7.609, 1.699], [0.97, 3.321, 6.699], [5.63, 3.62, 9.648], [3.185, 2.92, 2.756], [0.315, 7.878, 9.348], [9.98, 1.904, 8.399], [7.179, 8.49, 6.783], [4.688, 9.68, 8.102], [10.78, 7.425, 3.223], [7.813, 3.815, 4.053]]}}, "structure_relaxed_by_dft": {"cubic_cell_side_angstrom": 11.235, "positions_angstrom": {"Al": [[1.277, 1.218, 4.433], [0.8, 0.825, 1.522], [7.363, 10.923, 2.848], [7.905, 6.152, 3.36], [5.6, 8.654, 4.124], [10.032, 8.708, 7.047], [1.61, 7.721, 0.733], [3.183, 4.1, 8.646], [9.949, 10.162, 4.845], [9.616, 1.255, 3.47], [0.565, 6.322, 5.986], [3.449, 4.954, 0.409], [5.678, 1.72, 3.706], [0.392, 2.788, 10.532], [7.345, 8.467, 1.399], [0.77, 5.218, 10.528]], "Ba": [[9.707, 10.087, 10.962], [1.164, 10.951, 8.068], [8.963, 5.212, 7.761], [8.091, 3.039, 0.468], [4.595, 5.057, 5.529], [1.971, 8.99, 3.887], [0.178, 4.26, 2.952], [4.166, 10.793, 0.812], [6.583, 1.323, 7.424], [6.184, 7.181, 9.906]], "O": [[3.17, 3.853, 3.95], [4.631, 6.005, 1.095], [1.6, 3.882, 9.669], [1.017, 1.276, 11.069], [10.326, 1.325, 1.858], [8.621, 11.131, 4.077], [7.946, 10.117, 1.462], [4.506, 7.45, 3.374], [0.88, 2.712, 5.164], [8.156, 7.874, 0.005], [11.145, 6.328, 9.517], [2.512, 3.387, 7.168], [5.088, 0.875, 5.165], [6.277, 9.719, 7.521], [0.801, 8.589, 10.705], [2.269, 6.84, 6.188], [9.841, 0.34, 8.626], [4.962, 3.593, 8.048], [10.452, 8.849, 8.744], [9.556, 6.292, 2.861], [6.379, 7.951, 5.524], [9.092, 2.874, 3.954], [4.207, 4.15, 10.265], [0.431, 7.503, 1.944], [7.003, 1.378, 2.592], [4.336, 1.852, 2.58], [0.26, 4.72, 6.616], [5.897, 10.135, 3.241], [3.964, 10.894, 7.242], [8.744, 2.562, 7.412], [3.111, 8.258, 1.378], [2.76, 3.7, 1.357], [1.704, 1.889, 2.803], [7.157, 7.66, 2.984], [2.07, 6.093, 0.088], [10.247, 8.814, 3.738], [11.1, 9.8, 6.173], [4.555, 9.89, 9.623], [1.598, 10.586, 1.883], [0.452, 6.589, 4.267], [4.212, 9.527, 5.036], [11.148, 4.143, 0.372], [6.153, 2.165, 10.018], [3.298, 5.861, 8.393], [1.676, 8.063, 8.385], [7.708, 7.489, 7.801], [10.455, 7.094, 6.701], [6.864, 4.68, 9.758], [10.054, 2.742, 9.711], [7.913, 5.2, 4.931], [8.591, 9.37, 6.213], [5.59, 8.431, 1.007], [6.4, 3.061, 4.64], [2.456, 0.226, 5.213], [0.193, 2.179, 7.611], [10.978, 0.413, 4.307], [4.152, 8.186, 7.615], [7.462, 4.546, 2.615]], "Si": [[3.983, 11.012, 5.572], [2.854, 7.205, 7.658], [4.503, 7.473, 1.75], [0.987, 3.28, 6.661], [5.659, 3.624, 9.55], [3.095, 2.88, 2.7], [0.35, 7.864, 9.328], [9.904, 1.905, 8.3], [7.225, 8.568, 6.73], [4.714, 9.663, 8.073], [10.682, 7.37, 3.21], [7.741, 3.792, 4.069]]}}, "run_times": ["melt and quench on the learned potential PET-MAD-S 1.6 (with VASP's single points, to correct its pressure), 6 runs (96 to 99 atoms): 7,334 to 8,223 s each on 4 vCPUs (AMD EPYC).", "r²SCAN+rVV10 relaxation in VASP, 6 runs (96 to 99 atoms): 378 to 1,042 s each on 16 vCPUs (AMD EPYC).", "r²SCAN response to a field in VASP, 4 runs (96 to 99 atoms): 1,078 to 1,795 s each on 16 vCPUs (AMD EPYC, Intel Xeon).", "r²SCAN+rVV10 force constants in VASP, 4 runs (96 to 99 atoms): 557 to 818 s each on 16 vCPUs (AMD EPYC).", "r²SCAN+rVV10 elastic constants in VASP, 6 runs (96 to 99 atoms): 843 to 1,410 s each on 16 vCPUs (AMD EPYC, Intel Xeon).", "HSE06 levels in VASP, 4 runs (96 to 99 atoms): 172 to 300 s each on 16 vCPUs (AMD EPYC).", "r²SCAN optical spectrum in VASP, 4 runs (96 to 99 atoms): 605 to 1,275 s each on 16 vCPUs (AMD EPYC).", "r²SCAN response to a field in VASP (again, by damped steps, as the Born charges had missed their sum rule) (96 atoms): 2,307 s on 16 vCPUs (AMD EPYC)."]}